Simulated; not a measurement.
{"formula": "Zn", "space_group": "P6_3/mmc", "property": "sound speeds, the Debye temperature, and rough estimates of the thermal conductivity", "method": {"name": "Christoffel's equation for sound, starting from the crystal as relaxed in AM05", "program": "VASP 6.6.1", "run_in": "AM05", "by_quantity": ["Debye temperature, longitudinal speed of sound, transverse speed of sound: AM05, from the elastic constants"], "in_general": "The elastic constants, from strained cells in the ground state's own method, give the speeds and the Debye temperature. Cahill's model gives the conductivity of a glass, and Slack's formula a rough one for the crystal, with no scattering calculated and the anharmonicity guessed from Poisson's ratio. In our test on 51 measured crystals, with r²SCAN's elastic constants, Slack's was typically off by a factor of 2.6, either way. The ground state's own program gives the stresses. Our own scripts fit the elastic constants to them, and apply the published formulas."}, "structure": {"cell": {"a": 2.598, "c": 4.866}, "sites": [["Zn", "2c", "1/3", "2/3", 0.25]], "relaxed_in": "AM05", "starting_structure": "a measured one from the Crystallography Open Database"}, "values": {"longitudinal_sound_speed_of_a_polycrystal_in_km/s": 4.37, "shear_sound_speed_of_a_polycrystal_in_km/s": 2.49, "Debye_mean_of_the_sound_speeds_in_km/s": 2.68, "highest_sound_speed_in_any_direction_in_km/s": 5.23, "lowest_sound_speed_in_any_direction_in_km/s": 1.99, "acoustic_impedance_of_a_polycrystal_in_MRayl": 33.3, "Debye_temperature_from_the_elastic_constants_in_K": 329, "least_lattice_thermal_conductivity_at_300_K_by_Cahill's_model_in_W/(m_K)": 0.82, "lattice_thermal_conductivity_at_300_K_by_Slack's_formula_in_W/(m_K)": null}, "notes_on_the_results": {"notes": ["Sound, from the elastic constants by VASP's AM05: in a polycrystal 4.37 km/s lengthwise and 2.49 in shear, from a bulk modulus of 82.2 GPa, a shear modulus of 47.5 GPa and a density of 7.63 g/cm³. Its acoustic impedance is 33.3 MRayl.", "The three waves' speeds in km/s are 5.23, 3.19 and 2.30 along a; 3.12, 2.30 and 2.30 along c. Over all directions they range from 1.99 to 5.23.", "Debye temperature: 329 K, from a mean speed of 2.68 km/s, which is over the single crystal's directions and weights the slowest waves most.", "Cahill's model gives 0.82 W/(m K) at 300 K for the conductivity that its lattice would have as a glass, which is roughly the least that it could have.", "In AM05 it is a metal, whose electrons carry and scatter heat, so Slack's estimate is left out."]}, "run_times": {"this_calculation": ["The learned potential PET-OMat, finite-difference Hessian to precondition DFT's relaxation, 4 runs (2 atoms): 1 to 9 s each on 4 vCPUs (AMD EPYC), summing to 20 s.", "VASP, AM05 relaxation in a fixed cell for the elastic constants, 4 runs (2 atoms, 16,337 k-points): from 23 s (1 step) to 5.6 min (2 steps) on 16 vCPUs, summing to 12 min.", "Together these used 3.2 vCPU-hours."]}}